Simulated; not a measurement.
{"material": "amorphous Sr₀.₆Hf₀.₄O₁.₄ on Si", "family": "amorphous insulators on silicon, germanium and other cubic channels", "design": {"channel": "Si", "host": "Sr", "guest": "Hf", "share": 0.4, "nitrogen": 0}, "what": "one periodic stack of amorphous Sr₀.₆Hf₀.₄O₁.₄ and Si(001), with two interfaces", "formula": "Hf18Sr27O79Si88", "method": "A stack is periodic, with two abrupt interfaces on Si(001), and has no native oxide, interlayer, hydrogen or fixed charge. The insulator has just enough extra anions to take the electrons of the faces' cut bonds. The insulator was melted and quenched between the faces by the learned potential PET-MAD, with every mass set to 25 u, under restraints that keep the channel whole, its back bonds free of anions, the anions apart and the film unpolarised. Then r²SCAN relaxed it for up to about eight steps at one k-point, with the channel's inner planes held, and lined up the two sides by the potentials at their atoms. The insulator's edges are medians over 6 cells of the glass alone, which PET-MAD quenched and r²SCAN relaxed. They are from PBE0 with 1/ε∞ of exact exchange, in one snapshot of PET-MAD's zero-point and 300 K vibrations. The channel's edges are HSE06's at r²SCAN's lattice, with the valence edge raised as spin–orbit coupling raises r²SCAN's. The code is our DFT code, but for the channel's lattice and spin–orbit shift and the glass's ε∞, which are VASP's.", "check_against_measurements": {"summary": "This method failed its check, against internal photoemission from one group on 12 channels and photoemission from seven groups on silicon. Between channels, a change in the insulator's conduction edge over the channel's valence edge was 0.68 eV off (root mean square), where 0.5 was allowed and predicting no change gives 0.70. A change of insulator was 0.69 eV off for electrons, against 0.64, and 0.87 for holes, against 0.92. Without silica, both were about twice as far off as predicting no change. Against internal photoemission, the conduction edges of insulators other than silica lay 0.5 eV too low on silicon, on average, and 0.5 eV too high on germanium. Barriers for holes were 0.7 eV too high on average, and Al₂O₃'s and HfO₂'s on silicon 0.9 to 2.3 eV too high. Nine of the alloy channels weren't compared, SiGe among them. The channel's gap, which the barrier for electrons subtracts, is unchecked, as are the density, the permittivity and the bonds.", "properties": {}}, "caveats": ["The potential feels no long-range field, and it sets where the ions near the interface end up, and so the interface's dipole. Melting eight pairs again in r²SCAN moved their mean barriers by up to 0.7 eV, and the standard errors leave that out.", "A stack has a gap if r²SCAN gives it over 0.3 eV at its one k-point. The others are averaged in, and the mean is unsound if they are the majority.", "By our own rule, a cell is partly crystallised if its cations' strongest Bragg peak is over half a perfect crystal's. Glassy ones have 0.15 to 0.4 of it, and some lie between.", "The hybrid's gaps of these glasses can miss those of real films by about 2 eV either way. Silica's is 9.9 eV against a measured 8.9 (Afanas'ev and Stesmans, 2000)."], "this_stack": {"electron_barrier_ev": 1.499, "hole_barrier_ev": 2.954, "r2scan_gap_at_one_k_point_ev": 0.987}, "mean_of_all_stacks": {"electron_barrier_ev": 1.389, "hole_barrier_ev": 3.064, "percent_with_a_gap": 100.0}, "partly_crystallised": false, "strongest_bragg_peak_of_the_cations": 0.262, "mean_atom_of_the_channel_faces": {"bonds_to_insulator_anions": 2.0, "bonds_to_insulator_cations": 0.0, "bonds_along_the_face": 0.0, "share_with_under_four_bonds": 0.0}, "largest_force_left_ev_angstrom": 0.319, "quench_ps": 13.8, "structure_from_learned_potential": {"lattice_angstrom": [[10.88, 0.0, 0.0], [0.0, 10.88, 0.0], [0.0, 0.0, 33.329]], "sites_fractional": [["Si", 0.9997, 0.0236, 0.4017], ["Si", 0.2247, 0.2099, 0.4135], ["Si", 0.0152, 0.5155, 0.4103], ["Si", 0.2121, 0.7408, 0.4159], ["Si", 0.5052, 0.0132, 0.4107], ["Si", 0.7237, 0.2181, 0.4068], ["Si", 0.5265, 0.4997, 0.4165], ["Si", 0.7291, 0.7175, 0.4117], ["Si", 0.1277, 0.3691, 0.3724], ["Si", 0.3669, 0.1178, 0.3684], ["Si", 0.1167, 0.872, 0.3678], ["Si", 0.372, 0.6224, 0.3778], ["Si", 0.623, 0.3726, 0.3684], ["Si", 0.8671, 0.1315, 0.3618], ["Si", 0.6207, 0.8673, 0.3719], ["Si", 0.8713, 0.6182, 0.3684], ["Si", 0.0019, 0.2566, 0.3263], ["Si", 0.2453, 0.9945, 0.3266], ["Si", 0.9943, 0.7467, 0.3268], ["Si", 0.2529, 0.4993, 0.3308], ["Si", 0.4945, 0.248, 0.3277], ["Si", 0.744, 0.992, 0.3268], ["Si", 0.4932, 0.7451, 0.3303], ["Si", 0.7479, 0.4954, 0.3267], ["Si", 0.125, 0.125, 0.2856], ["Si", 0.375, 0.375, 0.2856], ["Si", 0.125, 0.625, 0.2856], ["Si", 0.375, 0.875, 0.2856], ["Si", 0.625, 0.125, 0.2856], ["Si", 0.875, 0.375, 0.2856], ["Si", 0.625, 0.625, 0.2856], ["Si", 0.875, 0.875, 0.2856], ["Si", 0.0, 0.0, 0.2448], ["Si", 0.25, 0.25, 0.2448], ["Si", 0.0, 0.5, 0.2448], ["Si", 0.25, 0.75, 0.2448], ["Si", 0.5, 0.0, 0.2448], ["Si", 0.75, 0.25, 0.2448], ["Si", 0.5, 0.5, 0.2448], ["Si", 0.75, 0.75, 0.2448], ["Si", 0.125, 0.375, 0.204], ["Si", 0.375, 0.125, 0.204], ["Si", 0.125, 0.875, 0.204], ["Si", 0.375, 0.625, 0.204], ["Si", 0.625, 0.375, 0.204], ["Si", 0.875, 0.125, 0.204], ["Si", 0.625, 0.875, 0.204], ["Si", 0.875, 0.625, 0.204], ["Si", 0.0, 0.25, 0.1632], ["Si", 0.25, 0.0, 0.1632], ["Si", 0.0, 0.75, 0.1632], ["Si", 0.25, 0.5, 0.1632], ["Si", 0.5, 0.25, 0.1632], ["Si", 0.75, 0.0, 0.1632], ["Si", 0.5, 0.75, 0.1632], ["Si", 0.75, 0.5, 0.1632], ["Si", 0.125, 0.125, 0.1224], ["Si", 0.375, 0.375, 0.1224], ["Si", 0.125, 0.625, 0.1224], ["Si", 0.375, 0.875, 0.1224], ["Si", 0.625, 0.125, 0.1224], ["Si", 0.875, 0.375, 0.1224], ["Si", 0.625, 0.625, 0.1224], ["Si", 0.875, 0.875, 0.1224], ["Si", 0.0012, 0.9994, 0.0828], ["Si", 0.2542, 0.2454, 0.081], ["Si", 0.0015, 0.4991, 0.0799], ["Si", 0.2524, 0.7483, 0.0831], ["Si", 0.5018, 0.0006, 0.0791], ["Si", 0.7505, 0.2505, 0.0796], ["Si", 0.5119, 0.491, 0.0833], ["Si", 0.7521, 0.7515, 0.0805], ["Si", 0.1337, 0.374, 0.0404], ["Si", 0.3771, 0.1237, 0.0363], ["Si", 0.1291, 0.8744, 0.0435], ["Si", 0.3927, 0.6273, 0.0481], ["Si", 0.6296, 0.3755, 0.0359], ["Si", 0.8821, 0.1254, 0.0408], ["Si", 0.632, 0.8794, 0.0375], ["Si", 0.883, 0.6322, 0.0386], ["Si", 0.0311, 0.2236, 0.0], ["Si", 0.2314, 0.0018, 0.9983], ["Si", 0.9975, 0.7762, 0.9984], ["Si", 0.2868, 0.495, 0.0083], ["Si", 0.4755, 0.2744, 0.9943], ["Si", 0.7814, 0.9868, 0.9973], ["Si", 0.5163, 0.7305, 0.0019], ["Si", 0.7382, 0.5333, 0.9981], ["Sr", 0.8885, 0.8815, 0.7249], ["Sr", 0.6037, 0.5971, 0.9088], ["O", 0.4392, 0.0688, 0.8655], ["O", 0.0755, 0.9857, 0.7542], ["Hf", 0.4538, 0.9072, 0.84], ["Hf", 0.3162, 0.6229, 0.8485], ["O", 0.0972, 0.2827, 0.8011], ["O", 0.4453, 0.7696, 0.961], ["O", 0.78, 0.7631, 0.4543], ["O", 0.5163, 0.4196, 0.4568], ["Sr", 0.6303, 0.7176, 0.7617], ["O", 0.713, 0.0289, 0.5145], ["O", 0.8912, 0.883, 0.9866], ["O", 0.7803, 0.1888, 0.8071], ["O", 0.6223, 0.6294, 0.9875], ["O", 0.9191, 0.8344, 0.8794], ["Sr", 0.777, 0.4368, 0.4881], ["O", 0.6371, 0.494, 0.7688], ["O", 0.986, 0.2766, 0.9578], ["Sr", 0.7365, 0.444, 0.7031], ["O", 0.1191, 0.1923, 0.7052], ["O", 0.257, 0.0521, 0.6375], ["O", 0.0128, 0.4678, 0.6316], ["O", 0.8414, 0.2733, 0.6628], ["Hf", 0.1927, 0.4423, 0.6189], ["Sr", 0.9107, 0.2964, 0.5836], ["O", 0.6072, 0.125, 0.4177], ["Sr", 0.4949, 0.2099, 0.4856], ["Sr", 0.4473, 0.2955, 0.8754], ["Sr", 0.076, 0.8869, 0.822], ["Hf", 0.1791, 0.0079, 0.7047], ["O", 0.7492, 0.0942, 0.7252], ["O", 0.8843, 0.5999, 0.534], ["Hf", 0.648, 0.1198, 0.7771], ["O", 0.9495, 0.3808, 0.8783], ["Hf", 0.3162, 0.7625, 0.7649], ["O", 0.0468, 0.8684, 0.589], ["Hf", 0.4635, 0.4309, 0.7665], ["O", 0.6378, 0.5619, 0.6389], ["O", 0.1915, 0.4203, 0.6842], ["O", 0.6046, 0.1361, 0.6427], ["O", 0.1899, 0.6815, 0.7985], ["O", 0.0458, 0.9394, 0.6698], ["Sr", 0.1876, 0.002, 0.493], ["Sr", 0.5623, 0.3252, 0.606], ["O", 0.3707, 0.3848, 0.9863], ["O", 0.0964, 0.238, 0.6243], ["O", 0.521, 0.2494, 0.7873], ["O", 0.792, 0.6769, 0.7083], ["Hf", 0.3223, 0.2818, 0.6958], ["O", 0.605, 0.8536, 0.8762], ["O", 0.2556, 0.9267, 0.9566], ["O", 0.7926, 0.5044, 0.9541], ["O", 0.111, 0.109, 0.4236], ["O", 0.6392, 0.3911, 0.8844], ["Hf", 0.7665, 0.0978, 0.6601], ["Hf", 0.0189, 0.3266, 0.6759], ["O", 0.544, 0.7679, 0.6889], ["Hf", 0.0644, 0.2522, 0.857], ["O", 0.433, 0.2012, 0.558], ["O", 0.9686, 0.9579, 0.5126], ["O", 0.3871, 0.5991, 0.7446], ["Hf", 0.7524, 0.5991, 0.5741], ["Sr", 0.138, 0.4702, 0.7614], ["Sr", 0.5145, 0.9941, 0.9328], ["O", 0.9695, 0.4716, 0.454], ["O", 0.3491, 0.1054, 0.7154], ["Hf", 0.7691, 0.8147, 0.8485], ["O", 0.7394, 0.0475, 0.9556], ["Sr", 0.1167, 0.354, 0.497], ["O", 0.3864, 0.5883, 0.9029], ["Hf", 0.8628, 0.0877, 0.4891], ["Hf", 0.2796, 0.1974, 0.588], ["O", 0.2215, 0.2865, 0.882], ["Sr", 0.1539, 0.4198, 0.9304], ["Sr", 0.4626, 0.9705, 0.6678], ["O", 0.1098, 0.6289, 0.4231], ["O", 0.1663, 0.0859, 0.5602], ["Sr", 0.9412, 0.6164, 0.9019], ["O", 0.4828, 0.38, 0.7043], ["O", 0.7485, 0.912, 0.6629], ["O", 0.0645, 0.7513, 0.9552], ["O", 0.7628, 0.6378, 0.8563], ["O", 0.8339, 0.7076, 0.616], ["O", 0.5182, 0.2201, 0.9518], ["O", 0.3463, 0.3246, 0.6332], ["Sr", 0.4195, 0.5912, 0.6711], ["O", 0.443, 0.7244, 0.8125], ["O", 0.9507, 0.3926, 0.7279], ["Sr", 0.0506, 0.7113, 0.6346], ["O", 0.8284, 0.8314, 0.7932], ["O", 0.1621, 0.6265, 0.8884], ["O", 0.2113, 0.806, 0.4593], ["O", 0.3236, 0.8128, 0.8791], ["O", 0.6263, 0.6124, 0.4268], ["O", 0.7168, 0.4172, 0.563], ["Sr", 0.7592, 0.4146, 0.8279], ["Sr", 0.0155, 0.9777, 0.9255], ["O", 0.2717, 0.2334, 0.4594], ["O", 0.4561, 0.9872, 0.456], ["Sr", 0.7705, 0.2884, 0.9305], ["O", 0.937, 0.2391, 0.5145], ["O", 0.125, 0.1076, 0.987], ["O", 0.8878, 0.0782, 0.612], ["O", 0.2506, 0.608, 0.623], ["O", 0.3027, 0.3354, 0.7527], ["O", 0.3766, 0.4688, 0.8222], ["O", 0.2065, 0.3619, 0.5643], ["Hf", 0.7035, 0.7271, 0.6608], ["O", 0.0416, 0.0737, 0.862], ["Sr", 0.303, 0.1511, 0.7918], ["Sr", 0.8279, 0.8985, 0.5702], ["Sr", 0.6051, 0.8451, 0.4923], ["O", 0.6549, 0.7316, 0.5519], ["O", 0.2784, 0.8472, 0.7125], ["Sr", 0.9536, 0.1815, 0.7596], ["Sr", 0.9777, 0.7437, 0.4847], ["Hf", 0.2706, 0.728, 0.9314], ["O", 0.7757, 0.2409, 0.4517], ["Hf", 0.0745, 0.0255, 0.6128], ["O", 0.3109, 0.9238, 0.7982], ["O", 0.9073, 0.9907, 0.4376], ["O", 0.5842, 0.9578, 0.796], ["O", 0.2384, 0.5835, 0.9725]]}, "structure_after_r2scan": {"lattice_angstrom": [[10.88, 0.0, 0.0], [0.0, 10.88, 0.0], [0.0, 0.0, 33.329]], "sites_fractional": [["Si", 0.0017, 0.0259, 0.4004], ["Si", 0.2258, 0.215, 0.4114], ["Si", 0.0161, 0.5203, 0.4083], ["Si", 0.2126, 0.7457, 0.4139], ["Si", 0.5063, 0.0179, 0.4088], ["Si", 0.7247, 0.2228, 0.404], ["Si", 0.5272, 0.5027, 0.4137], ["Si", 0.7284, 0.7217, 0.4092], ["Si", 0.1279, 0.3727, 0.3712], ["Si", 0.3674, 0.1207, 0.3671], ["Si", 0.1171, 0.8743, 0.3665], ["Si", 0.3719, 0.6255, 0.3774], ["Si", 0.6226, 0.3751, 0.3665], ["Si", 0.8684, 0.1324, 0.3607], ["Si", 0.6199, 0.8699, 0.3705], ["Si", 0.8721, 0.6218, 0.3671], ["Si", 0.003, 0.2573, 0.3256], ["Si", 0.246, 0.996, 0.3259], ["Si", 0.9958, 0.748, 0.3259], ["Si", 0.2538, 0.5015, 0.3301], ["Si", 0.4958, 0.2484, 0.3266], ["Si", 0.7446, 0.9931, 0.3262], ["Si", 0.4935, 0.7454, 0.3295], ["Si", 0.7491, 0.4972, 0.3258], ["Si", 0.125, 0.125, 0.2856], ["Si", 0.375, 0.375, 0.2856], ["Si", 0.125, 0.625, 0.2856], ["Si", 0.375, 0.875, 0.2856], ["Si", 0.625, 0.125, 0.2856], ["Si", 0.875, 0.375, 0.2856], ["Si", 0.625, 0.625, 0.2856], ["Si", 0.875, 0.875, 0.2856], ["Si", 0.0, 0.0, 0.2448], ["Si", 0.25, 0.25, 0.2448], ["Si", 0.0, 0.5, 0.2448], ["Si", 0.25, 0.75, 0.2448], ["Si", 0.5, 0.0, 0.2448], ["Si", 0.75, 0.25, 0.2448], ["Si", 0.5, 0.5, 0.2448], ["Si", 0.75, 0.75, 0.2448], ["Si", 0.125, 0.375, 0.204], ["Si", 0.375, 0.125, 0.204], ["Si", 0.125, 0.875, 0.204], ["Si", 0.375, 0.625, 0.204], ["Si", 0.625, 0.375, 0.204], ["Si", 0.875, 0.125, 0.204], ["Si", 0.625, 0.875, 0.204], ["Si", 0.875, 0.625, 0.204], ["Si", 0.0, 0.25, 0.1632], ["Si", 0.25, 0.0, 0.1632], ["Si", 0.0, 0.75, 0.1632], ["Si", 0.25, 0.5, 0.1632], ["Si", 0.5, 0.25, 0.1632], ["Si", 0.75, 0.0, 0.1632], ["Si", 0.5, 0.75, 0.1632], ["Si", 0.75, 0.5, 0.1632], ["Si", 0.125, 0.125, 0.1224], ["Si", 0.375, 0.375, 0.1224], ["Si", 0.125, 0.625, 0.1224], ["Si", 0.375, 0.875, 0.1224], ["Si", 0.625, 0.125, 0.1224], ["Si", 0.875, 0.375, 0.1224], ["Si", 0.625, 0.625, 0.1224], ["Si", 0.875, 0.875, 0.1224], ["Si", 0.0022, 0.997, 0.0832], ["Si", 0.2525, 0.2467, 0.08], ["Si", 0.0034, 0.4976, 0.0796], ["Si", 0.2527, 0.7474, 0.0825], ["Si", 0.5007, 0.001, 0.0793], ["Si", 0.7513, 0.2498, 0.08], ["Si", 0.5105, 0.4926, 0.0824], ["Si", 0.7521, 0.7516, 0.081], ["Si", 0.1326, 0.3739, 0.0371], ["Si", 0.3759, 0.1235, 0.0361], ["Si", 0.1279, 0.8725, 0.043], ["Si", 0.3886, 0.6253, 0.0456], ["Si", 0.6338, 0.3766, 0.0362], ["Si", 0.8793, 0.1197, 0.042], ["Si", 0.6299, 0.8781, 0.0381], ["Si", 0.8847, 0.6334, 0.0398], ["Si", 0.0237, 0.2143, 0.0], ["Si", 0.229, 0.0012, 0.9985], ["Si", 0.9942, 0.7757, 0.998], ["Si", 0.2903, 0.4935, 0.0027], ["Si", 0.4809, 0.2742, 0.9962], ["Si", 0.7783, 0.9834, 0.9976], ["Si", 0.52, 0.7286, 0.0013], ["Si", 0.7451, 0.5343, 0.9985], ["Sr", 0.8877, 0.9133, 0.7241], ["Sr", 0.6051, 0.6218, 0.9101], ["O", 0.4211, 0.1101, 0.8639], ["O", 0.0714, 0.0172, 0.7545], ["Hf", 0.4477, 0.9486, 0.8392], ["Hf", 0.3214, 0.6579, 0.8454], ["O", 0.1109, 0.3147, 0.8046], ["O", 0.4566, 0.7694, 0.9591], ["O", 0.7758, 0.7702, 0.452], ["O", 0.5181, 0.4242, 0.4545], ["Sr", 0.6234, 0.7513, 0.7572], ["O", 0.7133, 0.0464, 0.512], ["O", 0.8869, 0.8795, 0.985], ["O", 0.7813, 0.2207, 0.806], ["O", 0.6284, 0.6289, 0.9867], ["O", 0.9155, 0.868, 0.8744], ["Sr", 0.7778, 0.4473, 0.4863], ["O", 0.637, 0.5315, 0.7666], ["O", 0.9632, 0.2532, 0.9574], ["Sr", 0.7399, 0.4768, 0.702], ["O", 0.1173, 0.2251, 0.7043], ["O", 0.2653, 0.0864, 0.6319], ["O", 0.0134, 0.5003, 0.6293], ["O", 0.8433, 0.3061, 0.6603], ["Hf", 0.1932, 0.473, 0.616], ["Sr", 0.9138, 0.3248, 0.5813], ["O", 0.6094, 0.1289, 0.4149], ["Sr", 0.4969, 0.2177, 0.484], ["Sr", 0.4161, 0.338, 0.8932], ["Sr", 0.087, 0.9294, 0.8245], ["Hf", 0.1772, 0.043, 0.7064], ["O", 0.7596, 0.1244, 0.7231], ["O", 0.884, 0.6177, 0.5307], ["Hf", 0.6532, 0.1544, 0.7734], ["O", 0.9353, 0.4135, 0.8771], ["Hf", 0.3151, 0.7999, 0.7632], ["O", 0.0546, 0.9004, 0.5885], ["Hf", 0.464, 0.4692, 0.7626], ["O", 0.6446, 0.5911, 0.6359], ["O", 0.1925, 0.4536, 0.6816], ["O", 0.6105, 0.1632, 0.6409], ["O", 0.1878, 0.7167, 0.7947], ["O", 0.0511, 0.9775, 0.6689], ["Sr", 0.1868, 0.0116, 0.4928], ["Sr", 0.5654, 0.3533, 0.6044], ["O", 0.3821, 0.3859, 0.9837], ["O", 0.0989, 0.2703, 0.6235], ["O", 0.5333, 0.2893, 0.7786], ["O", 0.7925, 0.7084, 0.7057], ["Hf", 0.3233, 0.3174, 0.6933], ["O", 0.6044, 0.8996, 0.8731], ["O", 0.263, 0.9246, 0.9578], ["O", 0.8089, 0.5061, 0.9554], ["O", 0.1138, 0.1126, 0.4209], ["O", 0.6216, 0.4149, 0.888], ["Hf", 0.7729, 0.1283, 0.6582], ["Hf", 0.0202, 0.3605, 0.6742], ["O", 0.5478, 0.8035, 0.6825], ["Hf", 0.0604, 0.2898, 0.8599], ["O", 0.436, 0.2269, 0.5559], ["O", 0.9693, 0.974, 0.512], ["O", 0.394, 0.6407, 0.7411], ["Hf", 0.757, 0.6223, 0.5724], ["Sr", 0.1399, 0.5012, 0.7626], ["Sr", 0.5045, 0.9996, 0.9335], ["O", 0.9694, 0.475, 0.4517], ["O", 0.3486, 0.1403, 0.7126], ["Hf", 0.7608, 0.8458, 0.8459], ["O", 0.7405, 0.044, 0.955], ["Sr", 0.1197, 0.3648, 0.4949], ["O", 0.3918, 0.6098, 0.8977], ["Hf", 0.8639, 0.103, 0.4872], ["Hf", 0.2825, 0.2271, 0.5855], ["O", 0.1927, 0.3382, 0.8946], ["Sr", 0.0731, 0.4455, 0.9417], ["Sr", 0.4586, 0.0043, 0.6641], ["O", 0.1102, 0.634, 0.4211], ["O", 0.1648, 0.1214, 0.5568], ["Sr", 0.9471, 0.6533, 0.8934], ["O", 0.4816, 0.4193, 0.7006], ["O", 0.7616, 0.9413, 0.6593], ["O", 0.0584, 0.7394, 0.9552], ["O", 0.7541, 0.6694, 0.8552], ["O", 0.8421, 0.7341, 0.6129], ["O", 0.5257, 0.2213, 0.9533], ["O", 0.3478, 0.3565, 0.6303], ["Sr", 0.4221, 0.6261, 0.667], ["O", 0.4431, 0.7653, 0.8096], ["O", 0.9534, 0.4241, 0.7271], ["Sr", 0.056, 0.7437, 0.6342], ["O", 0.802, 0.8641, 0.7894], ["O", 0.1661, 0.6726, 0.8826], ["O", 0.2107, 0.8147, 0.4569], ["O", 0.3387, 0.842, 0.8801], ["O", 0.6309, 0.6117, 0.4231], ["O", 0.7187, 0.4405, 0.5613], ["Sr", 0.7363, 0.438, 0.8293], ["Sr", 0.9778, 0.017, 0.926], ["O", 0.2724, 0.2394, 0.4573], ["O", 0.4584, 0.9932, 0.4542], ["Sr", 0.7461, 0.2961, 0.932], ["O", 0.9337, 0.2558, 0.5126], ["O", 0.1218, 0.1038, 0.9852], ["O", 0.8924, 0.1103, 0.6095], ["O", 0.252, 0.6385, 0.6192], ["O", 0.3044, 0.37, 0.75], ["O", 0.3712, 0.5036, 0.8171], ["O", 0.206, 0.3921, 0.5617], ["Hf", 0.7097, 0.758, 0.6572], ["O", 0.0357, 0.1118, 0.8645], ["Sr", 0.3229, 0.192, 0.7922], ["Sr", 0.8332, 0.9257, 0.5699], ["Sr", 0.6081, 0.8591, 0.491], ["O", 0.658, 0.7555, 0.5517], ["O", 0.2786, 0.8824, 0.7106], ["Sr", 0.9615, 0.2185, 0.7615], ["Sr", 0.9748, 0.7596, 0.4814], ["Hf", 0.2735, 0.7393, 0.9297], ["O", 0.7785, 0.2479, 0.4486], ["Hf", 0.0797, 0.059, 0.6112], ["O", 0.3032, 0.9608, 0.7975], ["O", 0.9134, 0.9939, 0.4375], ["O", 0.566, 0.0066, 0.7929], ["O", 0.2452, 0.5771, 0.9651]]}, "definitions": "The barrier for holes is the channel's valence edge less the insulator's, and that for electrons is the insulator's conduction edge less the channel's. By our own rule, the glass's valence edge passes over one filled level for every 20 anions, which in oxides usually puts it 0.2 to 0.7 eV under the highest, and with nitrogen can put it further. Its conduction edge passes over up to as many empty levels that are spread over fewer than ten atoms.", "run_times": ["r²SCAN and HSE06 on the channel's crystal in our DFT code (8 atoms): 26 s on 16 vCPUs (Intel Xeon).", "melt, quench and vibrations of the glass with PET-MAD, 6 runs (101 atoms): 1,459 to 1,551 s each on 4 vCPUs (AMD EPYC).", "r²SCAN relaxation of the glass in our DFT code, 6 runs (101 atoms): 190 to 636 s each on 16 vCPUs (AMD EPYC, Intel Xeon).", "levels of the glass in our DFT code, once with HSE06 and twice with dielectric-dependent PBE0, 6 runs (101 atoms): 449 to 887 s each on 16 vCPUs (AMD EPYC, Intel Xeon).", "melt and quench of the insulator on the channel with PET-MAD, 10 runs (212 atoms): 566 to 1,265 s each on 16 vCPUs (AMD EPYC, Intel Xeon).", "r²SCAN relaxation of the stack in our DFT code, 10 runs (212 atoms): 195 to 474 s each on 16 vCPUs (AMD EPYC, Intel Xeon)."]}